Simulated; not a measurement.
{"formula": "PON", "space_group": "I2_12_12_1", "property": "elastic stiffness", "method": {"name": "r²SCAN, from the stresses under strains of about 1% with the atoms relaxed, at 0 K", "program": "dft", "known_error": "In our tests of r²SCAN on semiconductors and insulators without moments, the bulk modulus was typically 6% from the measured one (167 crystals), and the shear modulus 4%, mostly too high (57)."}, "notes": ["The constants are the independent ones, in Voigt's notation, with x along a and y in the plane of a and b.", "The first three moduli are a polycrystal's, as Hill's means of Reuss's and Voigt's bounds, and they give the sound speeds and the Debye temperature. The hydrostatic bulk modulus is a single crystal's, in the limit of zero pressure. The minimum conductivity is Cahill's estimate of what vibrations alone would carry in the same solid fully disordered, at high temperature, and isn't the crystal's.", "An elastically stable crystal can still have unstable vibrations.", "The remaining notes are on the crystal's structure and ground state.", "The gap in r²SCAN is typically 20 to 30% too narrow, by our tests."], "values": {"bulk_modulus_GPa": 57.8, "shear_modulus_GPa": 59.7, "young_modulus_GPa": 133, "poisson_ratio": 0.12, "elastically_stable": true, "elastic_constants_GPa": {"C11": 135, "C12": -33.2, "C13": 52.5, "C22": 146, "C23": 39.6, "C33": 162, "C44": 62.8, "C55": 71.8, "C66": 53.1}, "density_g_per_cm3": 2.71, "hydrostatic_bulk_modulus_GPa": 53.2, "bulk_modulus_bounds_GPa": [53.2, 62.4], "shear_modulus_bounds_GPa": [56.2, 63.2], "universal_anisotropy_index": 0.79, "bulk_over_shear_modulus": 0.97, "young_moduli_along_x_y_z_GPa": [103, 118, 122], "linear_compressibilities_along_x_y_z_per_TPa": [9.07, 8.61, 1.13], "longitudinal_sound_speed_km_per_s": 7.12, "transverse_sound_speed_km_per_s": 4.69, "mean_sound_speed_km_per_s": 5.14, "debye_temperature_K": 660, "minimum_lattice_thermal_conductivity_W_per_m_K": 1.7}, "measured": ["Measured on PNO (alloy, I-42d): bulk modulus 71 GPa (X-ray diffraction in a diamond anvil cell to 48 GPa).", "Measured on PON (cristobalite-type, I-42d): bulk modulus 83 GPa (298 K, nonhydrostatic compression, Birch-Murnaghan fit spanning a subtle transition at 12-20 GPa, synchrotron X-ray diffraction)."], "structure": {"cell": {"a": 4.449, "b": 4.777, "c": 7.024}, "sites": [["P", "4c", 0, 0.25, 0.1391], ["O", "4b", 0.25, 0.3749, 0], ["N", "4a", 0.144, 0, 0.25]], "relaxed_in": "r²SCAN", "starting_structure": "a calculated one from the Materials Project"}, "ground_state": {"method": "r²SCAN", "program": "dft", "energy_above_hull_meV_per_atom": 0, "magnetic_order": "none"}, "run_times": {"this_property": ["r²SCAN relaxation in a fixed cell for the elastic constants, 2 runs (6 atoms, 245 k-points, 5 steps): 9 to 10 s each on 16 vCPUs (AMD EPYC).", "r²SCAN relaxation in a fixed cell for the elastic constants, 5 runs (6 atoms, 245 k-points): from 8 s (4 steps) to 32 s (5 steps) on 4 vCPUs (AMD EPYC), summing to 1.8 min.", "Together these used 12 vCPU-minutes."]}}